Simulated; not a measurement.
{"formula": "MgIBr", "space_group": "C2/m", "property": "relaxed structure and formation energy", "method": {"name": "r²SCAN+rVV10", "program": "our DFT code", "known_error": "On layered crystals in our tests, it missed measured formation enthalpies by 0.08 eV per atom and volumes by 1.9% on average. Its competing phases and elements may have used any of our builds. Put on one zero, their energies agreed within 0.13 meV per atom in nine of ten, but about one magnetic run in fifty ended in another state."}, "notes": ["A learned potential took the relaxation's first steps, and DFT finished it. No distortion of lower symmetry was looked for, except any that an order of spins or orbitals brings, so the crystal may be unstable against one.", "The values with spin–orbit coupling rest on a further run, with no atom moved. All the others leave it out. In our tests on six compounds, our DFT code and VASP differed by 0.01 eV per atom on average in the coupling's effect on the formation energy.", "The hull is built from a list of measured and predicted phases of these elements, in the same method. Most of those were relaxed by a learned potential and then loosely by DFT, which in a few left the potential's cell as it was.", "The formation energy is relative to hcp Mg, solid I₂ and solid Br₂.", "The gap of a halide in r²SCAN+rVV10 is typically 25 to 35% too narrow, by our tests.", "With spin–orbit coupling a gap in r²SCAN+rVV10 is usually too narrow, so it needn't be nearer the real one than the gap without."], "caution": "Some of these results are doubtful; see the notes after them.", "values": {"formation_energy_eV_per_atom": -1.457, "energy_above_hull_meV_per_atom": 10, "cohesive_energy_eV_per_atom": 3.04, "band_gap_eV": 4.38, "gap_is_direct": false, "least_direct_gap_eV": 4.41, "density_g_per_cm3": 4.18, "volume_Å3_per_atom": 30.62, "magnetic_order": "none", "formation_energy_with_spin_orbit_eV_per_atom": -1.445, "band_gap_with_spin_orbit_eV": 4.15, "least_direct_gap_with_spin_orbit_eV": 4.15, "dimensions_of_bonding": 2, "is_polar": false, "nearest_neighbours_Å": {"Mg–Br": 2.67, "Mg–I": 2.9}, "neighbours": {"Mg": "3 Br (1 at 2.67 and 2 at 2.70 Å) and 3 I (1 at 2.90 and 2 at 2.91 Å) [MgBr₃I₃ octahedron, angles 87 to 96°]", "I": "3 Mg (1 at 2.90 and 2 at 2.91 Å)", "Br": "3 Mg (1 at 2.67 and 2 at 2.70 Å)"}, "shortest_distances_of_other_pairs_Å": {"Mg–Mg": 3.89}, "lowest_mixture_of_other_formulas": [{"formula": "MgBr2", "space_group": "P-3m1", "share_of_atoms": 0.5, "formation_energy_eV_per_atom": -1.71, "structure_is_from": "the Materials Project"}, {"formula": "MgI2", "space_group": "P-3m1", "share_of_atoms": 0.5, "formation_energy_eV_per_atom": -1.223, "structure_is_from": "the Materials Project"}], "energy_above_that_mixture_meV_per_atom": 10}, "structure": {"cell": {"a": 14.616, "b": 4.017, "c": 6.878, "beta": 114.5}, "sites": [["Mg", "4i", 0.2498, 0, 0.2416], ["I", "4i", 0.3792, 0, 0.6953], ["Br", "4i", 0.1413, 0, 0.819]], "relaxed_in": "r²SCAN+rVV10", "before_relaxation": {"source": "a calculated one from the Alexandria database", "space_group": "C2/m", "cell": {"a": 16.408, "b": 4.066, "c": 6.976, "beta": 112.56}, "sites": [["Mg", "4i", 0.2499, 0, 0.2417], ["I", "4i", 0.3637, 0, 0.6842], ["Br", "4i", 0.154, 0, 0.829]]}}, "notes_on_the_results": {"notes": ["Through its 3 I and 3 Br, Mg shares edges with 6 Mg.", "The strongest bonds, judged by their lengths, form layers, and the shortest contact between those is I–Br at 4.09 Å.", "Learned potentials relaxed some other structures of this formula and put them higher, and DFT didn't calculate them, so one may still be lower.", "No moments survive from a start with parallel spins.", "The band gap is indirect, from the zone-boundary point k = (1, 0, 0) to Γ. The least direct gap lies at Γ. Here k is in the reciprocal axes of the conventional cell."]}, "run_times": {"relaxation_and_ground_state": ["The learned potential PET-MAD, first guess at the structure, which DFT may not use (6 atoms): 13 s on 4 vCPUs (AMD EPYC).", "Our DFT code, r²SCAN+rVV10 single point, 2 runs (6 atoms): 6 s (36 k-points) and 9 s (48 k-points, spin-polarised) on 4 vCPUs (Intel Xeon).", "Our DFT code, r²SCAN+rVV10 relaxation (6 atoms, 48 k-points, 8 steps): 19 s on 4 vCPUs (Intel Xeon).", "Our DFT code, r²SCAN+rVV10 relaxation (6 atoms, 243 k-points, 3 steps): 12 s on 16 vCPUs (Intel Xeon).", "Our DFT code, r²SCAN+rVV10 single point with band energies, 2 runs (6 atoms, 48 k-points): 6 s (bands at 10 k-points) and 14 s (bands at 105 k-points) on 4 vCPUs (Intel Xeon).", "Our DFT code, r²SCAN+rVV10+SOC single point with band energies, 2 runs (6 atoms, 36 k-points): 8 s (with a search for the band edges over many further k-points) and 9 s (bands at 9 k-points) on 16 vCPUs (Intel Xeon).", "Together these used 12 vCPU-minutes."]}}